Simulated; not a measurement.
{"formula": "InGa5As4", "space_group": "R3m", "property": "band gap", "method": {"name": "HSE06, without phonons or spin–orbit coupling, but for the values that name the coupling", "program": "dft", "known_error": "In our tests HSE06 closed several narrow gaps, of up to 0.3 eV, and an optical one of 0.75 eV. A zero can also be false where the real crystal has a lower symmetry."}, "structure": {"cell": {"a": 3.966, "c": 51.938}, "sites": [["In", "3a", 0, 0, 0], ["Ga", "3a", 0, 0, 0.0508], ["Ga", "3a", 0, 0, 0.24], ["Ga", "3a", 0, 0, 0.4475], ["Ga", "3a", 0, 0, 0.6363], ["Ga", "3a", 0, 0, 0.8437], ["As", "3a", 0, 0, 0.1931], ["As", "3a", 0, 0, 0.4006], ["As", "3a", 0, 0, 0.5897], ["As", "3a", 0, 0, 0.7968]], "relaxed_in": "r²SCAN+rVV10", "starting_structure": "a calculated one from the Materials Project"}, "values": {"band_gap_eV": 0.0, "band_gap_with_spin_orbit_eV": 0.0}, "ground_state": {"method": "r²SCAN+rVV10", "program": "dft", "energy_above_hull_meV_per_atom": 61, "band_gap_eV": 0.0, "magnetic_order": "none"}, "notes_on_the_results": {"notes": ["When HSE06 is made self-consistent with spin–orbit coupling, there is still no gap."]}, "run_times": {"this_property": ["HSE06 single point with band energies (10 atoms, 100 k-points, bands at 6 k-points): 65 s on 16 vCPUs (AMD EPYC).", "r²SCAN+SOC single point with band energies (10 atoms, 169 k-points, with a search for the band edges over many further k-points): 28 s on 16 vCPUs (AMD EPYC).", "HSE06+SOC single point with band energies (10 atoms, 100 k-points, bands at 5 k-points): 6.0 min on 32 vCPUs (AMD EPYC).", "r²SCAN single point, 2 runs (10 atoms): 6 s (49 k-points) and 23 s (400 k-points) on 4 vCPUs (AMD EPYC).", "r²SCAN single point with band energies (10 atoms, 200 k-points, bands at 148 k-points): 13 s on 16 vCPUs (AMD EPYC).", "Together these used 3.7 vCPU-hours."]}}